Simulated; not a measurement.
{"formula": "Y2Si2O7", "space_group": "Pnma", "property": "refractive index and optical absorption", "method": {"name": "r²SCAN by independent particles, moved to HSE06's gap, without excitons, local fields, phonons or spin–orbit coupling", "program": "dft", "known_error": "In our tests on 54 crystals with direct gaps over 1.2 eV, it missed the refractive index measured below the gap by 3% on average, while Abbe numbers were about a quarter too high, and absorption near the edge was often only half the measured."}, "notes": ["The onsets share the error of HSE06's gap. In our tests on 19 crystals other than halides to which it gave over 6 eV, HSE06 missed the measured gap, mostly an edge of absorption, by 0.65 eV on average, and was usually too narrow.", "The remaining notes are on the crystal's structure and ground state.", "The gap in r²SCAN is typically 20 to 30% too narrow, by our tests."], "caution": "The crystal's structure or ground state is in some doubt; see the notes after the results.", "values": {"refractive_index_at_long_wavelengths": 1.72, "electronic_permittivity": 2.97, "refractive_index_at_589_nm": 1.74, "refractive_index_at_589_nm_by_polarisation": {"along a": 1.74, "along b": 1.75, "along c": 1.74}, "birefringence_at_long_wavelengths": 0.01, "birefringence_at_589_nm": 0.011, "abbe_number": 64, "onset_of_direct_absorption_at_1_per_μm_eV": 7.62, "onset_above_band_gap_eV": 0.59, "onset_of_direct_absorption_at_10_per_μm_eV": 8.03, "direct_absorption_at_589_nm_per_μm": 0, "efficiency_of_an_ideal_solar_cell_0.5_μm_thick_by_direct_absorption_percent": 0.0}, "measured": ["Measured on Y2Si2O7 (phase not stated): refractive index 1.731 (at 589 nm, least principal value).", "Measured on Y2Si2O7 (phase not stated): refractive index 1.744 (at 589 nm, greatest principal value).", "Measured on Y2Si2O7 (phase not stated): refractive index 1.738 (at 589 nm, middle principal value)."], "structure": {"cell": {"a": 13.68, "b": 8.154, "c": 5.032}, "sites": [["Y", "8d", 0.1255, 0.0096, 0.1605], ["Si", "4c", 0.1812, 0.25, 0.6222], ["Si", "4c", 0.4595, 0.25, 0.1246], ["O", "4c", 0.0797, 0.25, 0.4391], ["O", "4c", 0.1552, 0.25, 0.9336], ["O", "4c", 0.3995, 0.25, 0.8482], ["O", "8d", 0.0476, 0.5812, 0.7913], ["O", "8d", 0.2328, 0.0858, 0.5115]], "relaxed_in": "r²SCAN", "starting_structure": "a calculated one from the Materials Project"}, "ground_state": {"method": "r²SCAN", "program": "dft", "energy_above_hull_meV_per_atom": 5, "magnetic_order": "none"}, "notes_on_the_results": {"notes": ["Every transition is moved up by 1.07 eV, which makes the least direct gap 7.02 eV, as in HSE06. That is also its band gap.", "The transition across r²SCAN's least direct gap, at Γ, is forbidden or nearly so: its Kane energy 2|p|²/m is under 0.01 eV. The first transition at that point whose mean Kane energy is 1 eV or more lies 0.88 eV higher.", "Direct absorption that is under 1 per μm, but can still matter in a thick piece, begins at the least direct gap of 7.02 eV.", "Some polarisation reaches 1 per μm at 7.58 eV, and at 7.66 eV all of them do, a spread of 0.08 eV. By axis, it is first reached at 7.66 eV along a, 7.59 eV along b and 7.58 eV along c.", "Up to 14 eV, the mean ε₂, smoothed, has peaks of 3.7 at 9.3 eV, 4.1 at 11.0 eV and 3.6 at 12.3 eV.", "The remaining notes are on the crystal's structure and ground state.", "The crystal lies 5 meV per atom above another structure of this formula, a measured one (COD 2013549) in space group C2/m."]}, "run_times": {"this_property": ["HSE06 single point with band energies (44 atoms, 18 k-points, bands at 1 k-point): 32 s on 32 vCPUs (AMD EPYC).", "r²SCAN single point with independent-particle optics (44 atoms, 30 k-points, 172 empty bands): 23 min on 4 vCPUs (AMD EPYC).", "r²SCAN single point with independent-particle optics (44 atoms, 30 k-points, 1 k-point for the optics, 126 empty bands): 19 s on 16 vCPUs (AMD EPYC).", "Together these used 1.9 vCPU-hours."]}}